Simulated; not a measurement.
{"film": "amorphous In₂O₃", "defect": "one added H", "method": "Plane-wave PAW DFT in VASP 6.6.1, with the potentials In_d, Ga_d_GW, Zn, O and H, at 450 eV, in a periodic amorphous cell of about 72 metal atoms, made self-consistent at the one k-point (¼, ¼, ¼). Each run begins with a rough one in PBEsol, which in a charged cell gives a BRMIX warning, as it starts from neutral atoms. Every run is a single point at a structure that r²SCAN relaxed in our DFT code, in a cell that a learned potential had quenched. A defect's structure is a minimum from a search about one site. It needn't be the lowest there, nor its charge the stable one. The cell has one defect for about 100 O, and a uniform background cancels any charge. Its O are matched to the perfect film's by the least movement, which also names any vacant site, and a distance from the defect is from the nearest of that site and its H. r²SCAN and LAK are meta-GGAs, and HSE06 is a screened hybrid. A quadrupole coupling, as NMR sees it, is C_Q = eQV_zz/h, where V_zz is the largest principal value in size of the electric field gradient at the nucleus, with the atoms at rest and no spin. η is that tensor's asymmetry, from 0 to 1, and near 1 the sign of C_Q means little. Q is 2.85783 for ²H, −25.58 for ¹⁷O, 772 for ¹¹⁵In, 107 for ⁷¹Ga and 122 for ⁶⁷Zn, in mb (Pyykkö, Mol. Phys. 116, 1328, 2018), the last good to 8%. The cores are frozen, so their polarisation is left out. The atoms described are any H, any hydroxyl's O, the nearest metal to any H on metal and, where electrons are trapped, the nearby metal or pair of metals whose spheres gain most s electrons in r²SCAN. Beside an H, those must also match the metals that hold the electrons in our DFT code. If that leaves no O or no metal, the most changed one is added, which is that within 4 Å whose 1s level the defect moves most, up or down. In, Ga and Zn count as bonded to O within 2.65, 2.35 and 2.5 Å, and to H within 2.45, 2.2 and 2.25, and H to O within 1.3.", "film's_making": "The film is modelled by 7 cubic, periodic and stoichiometric cells of 180 atoms, with no surface and no hydrogen of their own. A learned potential cooled each from a melt, at 30 K/ps from 1,900 to 700 K, at no pressure. Most compositions were cooled more slowly, but those like this one then tend to crystallise. 5 more of this film's cells were dropped for beginning to crystallise. r²SCAN relaxed the cells to zero pressure, though a cube keeps a shear stress of about 1 GPa, and aged them: it put a vacancy (neutral, and +2) or a proton at each O, or a hydride beside each metal atom, relaxed, undid that and relaxed again, and kept any form that was over 0.04 eV lower with no O–O or metal–metal bond. A wider search can still find lower ones. A sputtered or ALD film isn't made so, and its structure may differ.", "known_errors": "Against PySCF's r²SCAN with all electrons in 11 small molecules, the gradients at In, Ga and Zn were on average 10 to 12% too small with the usual potentials, and 2 to 4% with semicore ones, which free the next s and p shells. With either they were about 4% too small at O, and 3% too large at H. In four cells of amorphous InGaZnO₄, semicore potentials raised In's by 10%, Ga's by 9% and Zn's by 4%. No value here is corrected for that. In five defects' cells with the usual potentials, a cutoff of 600 eV or four k-points moved an element's in r²SCAN by under 1% on average. No larger cell was tried, and no second code has repeated a film.", "lab_check": "Against seven measured couplings of Zn, Ga and O in crystalline oxides and hydroxides, r²SCAN's median miss was 20%, which misses our bar of 15%, LAK's 20% and HSE06's 18%. r²SCAN's were 20 to 26% too small at three Ga, 43% at the one Zn, and up to 17% too large at three O. With semicore potentials, which we tried afterwards, its median miss was 18%. We found none at In or H, or in a film.", "series": "Quadrupole couplings: added H atoms in amorphous In₂O₃", "cell": {"name": "cell 2, site 78", "atoms_with_no_defect": "In72 O108", "side_Å": 13.55, "film's_density_g/cm³": 6.77}, "charge": "+1", "hydrogen_is": "a hydroxyl", "atoms_within_4_Å_of_the_defect_or_described_below,_by_their_numbers_in_this_cell,_xyz_in_Å": "H 180: 0.00 0.00 0.00; O 78: 0.75 -0.38 -0.48; O 171: -0.82 2.01 -0.73; O 103: -1.97 -1.39 -0.13; In 28: 0.59 1.29 -2.07; In 69: -0.59 -1.92 -1.61; In 23: 1.78 -1.75 0.94; In 37: -1.20 2.13 1.32; O 179: 0.90 2.02 1.88; O 75: 0.31 -1.45 2.50; O 126: -2.28 0.38 1.92; In 38: -1.65 -1.69 1.91; O 117: -0.77 -0.17 -2.96; In 64: 2.93 1.52 0.55; O 168: 0.57 -3.31 -0.13; O 106: 2.77 -0.03 1.93; O 167: 2.35 2.10 -1.33; In 17: 1.15 0.54 3.43; In 11: -3.68 -0.09 -0.14; O 131: 3.23 -2.05 -0.49", "about_this_form": ["A wider search in r²SCAN has since found a lower form at this site and charge."], "nuclei": [{"nucleus": "²H of atom 180", "is": "a hydroxyl's H", "neighbours_(and_how_many_O_each_metal_has)": "nearest O at 0.970 and 2.29 Å; its O has In at 2.23 Å (6 O), In at 2.32 Å (6 O), In at 2.33 Å (6 O)", "C_Q_MHz": {"r²SCAN": 0.29, "LAK": 0.29, "HSE06": 0.292}, "η": {"r²SCAN": 0.03, "LAK": 0.03, "HSE06": 0.03}}, {"nucleus": "¹⁷O of atom 78", "is": "a hydroxyl's O", "neighbours_(and_how_many_O_each_metal_has)": "In at 2.23 Å (6 O), In at 2.32 Å (6 O), In at 2.33 Å (6 O); H at 0.970 Å", "from_the_defect_Å": 0.97, "in_the_perfect_film": "In at 2.07 Å (5 O), In at 2.08 Å (6 O), In at 2.14 Å (6 O)", "moved_from_there_Å": 0.21, "in_the_perfect_film_in_r²SCAN": {"C_Q_MHz": 4.7, "η": 0.39}, "C_Q_MHz": {"r²SCAN": -6.03, "LAK": -6.45, "HSE06": -5.93}, "η": {"r²SCAN": 0.29, "LAK": 0.24, "HSE06": 0.32}}, {"nucleus": "¹¹⁵In of atom 69", "is": "the most changed metal within 4 Å", "neighbours": "O at 2.09, 2.12, 2.14, 2.22, 2.33 and 2.34 Å; nearest metal In at 3.37 Å", "from_the_defect_Å": 2.57, "in_the_perfect_film": "O at 2.11, 2.14, 2.14, 2.15, 2.30 and 2.32 Å; nearest metal In at 3.20 Å", "moved_from_there_Å": 0.12, "in_the_perfect_film_in_r²SCAN": {"C_Q_MHz": 246, "η": 0.31}, "C_Q_MHz": {"r²SCAN": -209, "LAK": -210, "HSE06": -219}, "η": {"r²SCAN": 0.58, "LAK": 0.56, "HSE06": 0.57}}], "other_atoms_within_4_Å": {"columns": "the atom (and its neighbours), its distance from the defect in Å, C_Q in MHz in the perfect film in r²SCAN, the same here in r²SCAN, LAK and HSE06, and η here in r²SCAN", "rows": ["O 171 (In3) 2.29 4.83 5.09 4.65 5.43 0.65", "O 103 (In3) 2.42 4.57 5.15 4.78 5.47 0.35", "In 28 (6 O, was 5 O) 2.52 176 303 302 316 0.15", "In 23 (6 O) 2.67 193 -158 -159 -167 0.90", "In 37 (5 O) 2.78 -206 194 192 -204 0.99", "O 179 (In4) 2.90 2.70 2.27 2.14 2.39 0.66", "O 75 (In4) 2.91 -2.39 -2.05 -1.88 -2.20 0.43", "O 126 (In4) 3.01 -1.87 -2.21 -2.12 2.43 0.98", "In 38 (5 O) 3.03 -220 -231 -230 -246 0.67", "O 117 (In4) 3.06 3.73 3.86 3.59 4.12 0.22", "In 64 (5 O) 3.35 300 301 299 318 0.55", "O 168 (In4) 3.36 -3.53 -3.57 -3.37 -3.80 0.56", "O 106 (In4) 3.38 -3.44 -3.38 -3.16 -3.56 0.45", "O 167 (In3) 3.42 5.90 5.59 5.14 5.90 0.64", "In 17 (6 O) 3.66 161 -160 -158 -170 0.94", "In 11 (5 O) 3.68 158 166 163 177 0.63", "O 131 (In3) 3.85 -3.76 4.14 3.74 4.43 0.93"]}, "run_times": ["r²SCAN ground state, with core levels and field gradients, in VASP, 2 runs (180 to 181 atoms): 587 to 918 s each on 16 vCPUs (AMD EPYC, Intel Xeon).", "LAK ground state, with core levels and field gradients, in VASP (181 atoms): 884 s on 16 vCPUs (Intel Xeon).", "HSE06 ground state, with core levels and field gradients, in VASP (181 atoms): 2,293 s on 16 vCPUs (Intel Xeon)."]}